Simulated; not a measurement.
{"formula": "Y2AuSn", "space_group": "Amm2", "property": "core-level binding energy in X-ray photoemission", "of": {"line": "Sn 3d5/2"}, "method": {"name": "HSE06 without the valence electrons' spin–orbit coupling, with a core electron lifted to the Fermi level on one atom in a supercell of 48 atoms, and the valence electrons relaxed (ΔSCF)", "program": "dft", "known_error": "In our tests without moments, this calculation in HSE06 put 15 measured lines of elements past Ti too low by 0.4 to 2.8 eV, so only differences between one element's crystals should be set against measurements."}, "notes": ["The energies are the calculation's own, with no measured line to set their scale. In the supercell, the DFT code's search for a lower state of the electrons was off. Satellites, vibrations and surfaces are left out."], "structure": {"cell": {"a": 4.394, "b": 4.221, "c": 11.234}, "sites": [["Y", "2a", 0, 0, 0], ["Y", "2b", 0.5, 0, 0.2804], ["Au", "2a", 0, 0, 0.7341], ["Sn", "2b", 0.5, 0, 0.562]], "relaxed_in": "r²SCAN", "starting_structure": "a calculated one from the Open Quantum Materials Database"}, "values": {"binding_energy_from_the_fermi_level_eV": 481.67, "counted_from": "the Fermi level"}, "ground_state": {"method": "r²SCAN", "program": "dft", "energy_above_hull_meV_per_atom": 17, "magnetic_order": "none"}, "notes_on_the_results": {"notes": ["The same calculation in plain r²SCAN gives 484.11 eV. Part of that difference is the core's own, and alike in all of the element's crystals."]}, "run_times": {"this_property": ["HSE06 single point (4 atoms, 324 k-points): 37 s on 16 vCPUs (AMD EPYC).", "HSE06 ΔSCF core-level binding energy from a ground state and a spin-polarised core-hole run (48 atoms, 3×3×3 k-mesh): 71 min on 32 vCPUs (Intel Xeon).", "r²SCAN single point (4 atoms, 324 k-points): 11 s on 4 vCPUs (AMD EPYC).", "r²SCAN ΔSCF core-level binding energy from a ground state and a spin-polarised core-hole run (48 atoms, 3×3×3 k-mesh): 5.1 min on 16 vCPUs (AMD EPYC).", "Together these used 39 vCPU-hours."]}}